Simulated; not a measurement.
{"material": "amorphous Al₁O₁.₀₉N₀.₂₇ on monolayer WSe₂", "family": "amorphous insulators on monolayer channels", "design": {"channel": "WSe2", "host": "Al", "guest": null, "share": 0.3, "nitrogen": 0.2}, "what": "one periodic stack of amorphous Al₁O₁.₀₉N₀.₂₇ and monolayer WSe₂, with two interfaces", "formula": "Al64W12H8N18O73Se24", "method": "A stack is periodic, with one perfect trigonal prismatic sheet of 12 formula units between the two faces of a film of the insulator. The film was melted and quenched alone by the learned potential PET-MAD, with every mass set to 25 u, and four hydrogens on each face, which extra anions balance (two H₂O in an oxide). Restraints kept it within 21 Å, the anions apart, and each hydrogen on an anion near its face. That potential, with D3's dispersion, laid the sheet on the film and set the stack's height. Then r²SCAN+rVV10 relaxed its atoms for up to about eight steps at Γ, and r²SCAN at one other k-point lined up the sheet and the film's middle by the potentials at their atoms. The insulator's edges are medians over 6 cells of the glass alone, which PET-MAD quenched and r²SCAN relaxed. They are from PBE0 with 1/ε∞ of exact exchange, in one snapshot of PET-MAD's zero-point and 300 K vibrations. The sheet is cut from the 2H crystal, as r²SCAN+rVV10 relaxes that. Its edges are the free sheet's in HSE06, each moved as spin–orbit coupling moves r²SCAN's. The code is our DFT code, but for the crystal, the spin–orbit shifts and the glass's ε∞, which are VASP's.", "check_against_measurements": {"summary": "This method failed its check, against 20 barriers for holes by photoemission on MoS₂ and WS₂ of one or more layers. A change of insulator was 1.31 eV off (root mean square), where 0.5 was allowed and predicting no change gives 1.28. The values were 1.0 eV off, and the worst, one each of TiO₂ and ZnO, 2.5 eV. Three changes of channel on silica were 0.95 eV off, against 0.57. Six conduction edges by internal photoemission were from 0.4 eV too low to 1.4 eV too high. These figures are from before hydrogen was tethered to the anions in the melt. The channel's gap, which the barrier for electrons subtracts, is unchecked, as are the density, the permittivity and the bonds.", "properties": {}}, "caveats": ["The barriers rest on the dipoles of the film's faces, which the potential and the assumed amount of hydrogen set, and the standard errors leave that out. The potential feels no long-range field, and nothing keeps a film unpolarised. So a stack's barriers are for the film's middle, between faces whose own can differ by 2 eV. An insulator that is grown on a sheet may meet it quite differently, and its screening of the sheet's gap isn't included.", "A stack has a gap if r²SCAN gives it over 0.3 eV at its one k-point. The others are averaged in, and the mean is unsound if they are the majority.", "By our own rule, a cell is partly crystallised if its cations' strongest Bragg peak is over half a perfect crystal's. Glassy ones have 0.15 to 0.4 of it, and some lie between.", "The hybrid's gaps of these glasses can miss those of real films by about 2 eV either way. Silica's is 9.9 eV against a measured 8.9 (Afanas'ev and Stesmans, 2000).", "The quick quench leaves defects in some films, such as molecules of water, or silicon with under four anions."], "this_stack": {"electron_barrier_ev": 0.955, "hole_barrier_ev": 3.212, "r2scan_gap_at_one_k_point_ev": 1.982}, "mean_of_all_stacks": {"electron_barrier_ev": 1.09, "hole_barrier_ev": 3.073, "percent_with_a_gap": 100.0}, "partly_crystallised": false, "strongest_bragg_peak_of_the_cations": 0.162, "closest_pair_across_without_hydrogen": {"atoms": "Se–Al", "angstrom": 2.62}, "hydrogens_on_no_anion": 0, "oxygens_with_two_or_more_hydrogens": 0, "quench_ps": 14.4, "structure_from_learned_potential": {"lattice_angstrom": [[11.424, 0.0, 0.0], [-5.712, 9.894, 0.0], [0.0, 0.0, 26.792]], "sites_fractional": [["W", 0.1643, 0.7021, 0.0548], ["Se", 0.8293, 0.3673, 0.9933], ["Se", 0.8298, 0.3686, 0.1171], ["W", 0.3304, 0.0377, 0.0536], ["Se", 0.997, 0.7029, 0.9937], ["Se", 0.9964, 0.7016, 0.1157], ["W", 0.164, 0.2043, 0.0538], ["Se", 0.8295, 0.8687, 0.9928], ["Se", 0.8302, 0.8688, 0.1172], ["W", 0.3307, 0.5361, 0.0549], ["Se", 0.9956, 0.2023, 0.9924], ["Se", 0.9977, 0.2024, 0.1166], ["W", 0.498, 0.8696, 0.0548], ["Se", 0.1637, 0.5354, 0.9928], ["Se", 0.1639, 0.5358, 0.117], ["W", 0.4967, 0.3691, 0.0546], ["Se", 0.1626, 0.036, 0.9918], ["Se", 0.1641, 0.0393, 0.1151], ["W", 0.6629, 0.7021, 0.055], ["Se", 0.3314, 0.3706, 0.9922], ["Se", 0.3298, 0.3688, 0.1167], ["W", 0.8296, 0.0354, 0.0549], ["Se", 0.4969, 0.7024, 0.9927], ["Se", 0.4967, 0.7027, 0.1172], ["W", 0.6625, 0.2013, 0.0552], ["Se", 0.3305, 0.8686, 0.9925], ["Se", 0.3309, 0.8723, 0.1158], ["W", 0.8282, 0.5341, 0.0549], ["Se", 0.4982, 0.2032, 0.9922], ["Se", 0.4951, 0.2015, 0.1168], ["W", 0.9965, 0.8705, 0.0547], ["Se", 0.6635, 0.5358, 0.9926], ["Se", 0.6623, 0.5351, 0.117], ["W", 0.9969, 0.3689, 0.0549], ["Se", 0.6637, 0.0358, 0.9927], ["Se", 0.6635, 0.0352, 0.1173], ["Al", 0.6992, 0.6201, 0.497], ["O", 0.0238, 0.6187, 0.793], ["O", 0.1825, 0.0182, 0.7829], ["Al", 0.3794, 0.6471, 0.4598], ["O", 0.1411, 0.8868, 0.2031], ["Al", 0.4722, 0.9266, 0.7407], ["Al", 0.0885, 0.4791, 0.6953], ["O", 0.9962, 0.6315, 0.4618], ["O", 0.5241, 0.5942, 0.3536], ["N", 0.9782, 0.0079, 0.5429], ["Al", 0.6632, 0.3906, 0.7842], ["Al", 0.9502, 0.4816, 0.8396], ["Al", 0.3396, 0.76, 0.6488], ["Al", 0.4068, 0.414, 0.3612], ["O", 0.4876, 0.5652, 0.733], ["O", 0.2315, 0.6261, 0.8462], ["O", 0.3751, 0.6242, 0.6418], ["Al", 0.9938, 0.5, 0.4277], ["O", 0.7069, 0.473, 0.5971], ["O", 0.445, 0.3183, 0.5029], ["Al", 0.8493, 0.8462, 0.4237], ["O", 0.9597, 0.6721, 0.6055], ["Al", 0.9798, 0.6384, 0.3343], ["O", 0.7496, 0.5664, 0.7626], ["O", 0.8442, 0.6286, 0.2241], ["O", 0.9237, 0.4565, 0.7118], ["Al", 0.3635, 0.8513, 0.4828], ["O", 0.6623, 0.3105, 0.7261], ["O", 0.3522, 0.2698, 0.6999], ["O", 0.5078, 0.8255, 0.4685], ["O", 0.7733, 0.1487, 0.7516], ["O", 0.5704, 0.146, 0.3248], ["Al", 0.7955, 0.2812, 0.7085], ["Al", 0.2523, 0.9569, 0.7424], ["O", 0.6419, 0.3351, 0.2429], ["O", 0.2711, 0.6785, 0.5025], ["Al", 0.9731, 0.8512, 0.5613], ["O", 0.1701, 0.6583, 0.6767], ["Al", 0.3065, 0.9561, 0.2188], ["Al", 0.2809, 0.7531, 0.2834], ["O", 0.023, 0.2994, 0.7224], ["O", 0.5504, 0.2021, 0.4476], ["Al", 0.5721, 0.3596, 0.4578], ["N", 0.3426, 0.8679, 0.3358], ["O", 0.075, 0.4169, 0.4674], ["N", 0.3991, 0.4079, 0.6013], ["O", 0.3588, 0.8437, 0.2301], ["Al", 0.0346, 0.207, 0.6695], ["O", 0.2456, 0.8557, 0.4414], ["O", 0.0125, 0.9091, 0.4491], ["O", 0.0426, 0.1712, 0.4242], ["Al", 0.5278, 0.7019, 0.6796], ["O", 0.3197, 0.6636, 0.4034], ["O", 0.9213, 0.2176, 0.5493], ["N", 0.0901, 0.3895, 0.6369], ["Al", 0.8095, 0.2288, 0.8129], ["Al", 0.2668, 0.4573, 0.6141], ["O", 0.9474, 0.7042, 0.6967], ["Al", 0.074, 0.1991, 0.3582], ["N", 0.5167, 0.8725, 0.6785], ["O", 0.3539, 0.4829, 0.4669], ["Al", 0.0801, 0.0083, 0.6626], ["Al", 0.5233, 0.9792, 0.3411], ["Al", 0.6667, 0.5783, 0.3769], ["Al", 0.2319, 0.5429, 0.3568], ["O", 0.7187, 0.681, 0.4341], ["N", 0.6649, 0.6558, 0.6579], ["N", 0.4169, 0.3193, 0.3053], ["O", 0.6108, 0.8857, 0.3159], ["Al", 0.4866, 0.2304, 0.7136], ["O", 0.94, 0.0545, 0.8014], ["O", 0.1356, 0.0891, 0.3298], ["O", 0.9509, 0.8755, 0.6268], ["Al", 0.5244, 0.7046, 0.3044], ["O", 0.2905, 0.8255, 0.7584], ["Al", 0.5175, 0.229, 0.2858], ["O", 0.171, 0.9254, 0.6819], ["O", 0.1184, 0.8545, 0.5323], ["O", 0.8425, 0.7047, 0.5338], ["Al", 0.4443, 0.1703, 0.5262], ["Al", 0.6031, 0.0631, 0.5412], ["N", 0.0803, 0.573, 0.3681], ["Al", 0.1541, 0.1433, 0.5606], ["Al", 0.6732, 0.6554, 0.7361], ["O", 0.2165, 0.2958, 0.7812], ["O", 0.5386, 0.4201, 0.4027], ["Al", 0.1813, 0.3379, 0.4478], ["O", 0.7153, 0.1215, 0.4858], ["O", 0.9218, 0.1474, 0.3283], ["O", 0.0874, 0.6842, 0.2766], ["O", 0.4999, 0.2355, 0.646], ["O", 0.1938, 0.5311, 0.7528], ["Al", 0.3431, 0.2401, 0.6305], ["Al", 0.1023, 0.1072, 0.772], ["N", 0.6717, 0.9791, 0.5762], ["O", 0.9944, 0.5521, 0.8983], ["Al", 0.6513, 0.2973, 0.6139], ["Al", 0.3826, 0.3831, 0.7499], ["Al", 0.8565, 0.0487, 0.5739], ["Al", 0.0086, 0.0602, 0.4764], ["Al", 0.9101, 0.586, 0.7435], ["Al", 0.0127, 0.9118, 0.3337], ["N", 0.2271, 0.3763, 0.3737], ["N", 0.1501, 0.1721, 0.6284], ["O", 0.7571, 0.0726, 0.8449], ["O", 0.4303, 0.0605, 0.7309], ["Al", 0.7409, 0.9731, 0.7781], ["Al", 0.2559, 0.1727, 0.2789], ["Al", 0.9327, 0.3305, 0.6], ["O", 0.3347, 0.63, 0.3007], ["O", 0.9897, 0.3463, 0.8237], ["N", 0.9472, 0.4517, 0.5465], ["Al", 0.0186, 0.7587, 0.2364], ["O", 0.0677, 0.8065, 0.3632], ["N", 0.665, 0.0359, 0.3923], ["O", 0.9441, 0.8315, 0.276], ["O", 0.8599, 0.9008, 0.3621], ["Al", 0.2006, 0.6671, 0.788], ["O", 0.1715, 0.2284, 0.5013], ["Al", 0.5821, 0.5316, 0.6031], ["Al", 0.7737, 0.0036, 0.3456], ["O", 0.8143, 0.95, 0.4608], ["Al", 0.1341, 0.5224, 0.5244], ["O", 0.5679, 0.9158, 0.7863], ["O", 0.4923, 0.3359, 0.7774], ["Al", 0.2178, 0.7769, 0.3817], ["O", 0.6313, 0.6818, 0.2649], ["O", 0.1768, 0.2181, 0.2352], ["N", 0.7657, 0.2411, 0.6407], ["O", 0.358, 0.1054, 0.2528], ["Al", 0.8549, 0.5501, 0.5518], ["Al", 0.6838, 0.188, 0.424], ["O", 0.8703, 0.0814, 0.6416], ["N", 0.3005, 0.1148, 0.5717], ["O", 0.6091, 0.2213, 0.5544], ["N", 0.4215, 0.9892, 0.5246], ["Al", 0.7746, 0.676, 0.2776], ["Al", 0.3887, 0.4333, 0.529], ["O", 0.8409, 0.3399, 0.4369], ["Al", 0.0838, 0.8063, 0.4677], ["N", 0.7988, 0.598, 0.3348], ["O", 0.2453, 0.4725, 0.5504], ["Al", 0.1095, 0.3661, 0.7789], ["O", 0.7168, 0.4775, 0.4912], ["N", 0.772, 0.364, 0.8241], ["O", 0.5645, 0.585, 0.5377], ["Al", 0.2758, 0.9443, 0.566], ["Al", 0.6889, 0.0332, 0.6409], ["O", 0.2581, 0.8274, 0.6117], ["Al", 0.0978, 0.7526, 0.6526], ["Al", 0.8457, 0.7049, 0.647], ["O", 0.7258, 0.8236, 0.7478], ["Al", 0.8847, 0.2993, 0.4992], ["Al", 0.6705, 0.963, 0.4526], ["O", 0.0351, 0.0758, 0.7121], ["H", 0.0821, 0.1873, 0.2376], ["H", 0.7106, 0.3101, 0.2405], ["H", 0.7996, 0.5323, 0.2175], ["H", 0.4494, 0.3929, 0.2782], ["H", 0.9188, 0.54, 0.9178], ["H", 0.2047, 0.651, 0.8766], ["H", 0.9336, 0.0606, 0.8371], ["H", 0.6614, 0.0229, 0.8524]]}, "structure_after_r2scan": {"lattice_angstrom": [[11.424, 0.0, 0.0], [-5.712, 9.894, 0.0], [0.0, 0.0, 26.792]], "sites_fractional": [["W", 0.1566, 0.768, 0.057], ["Se", 0.8224, 0.433, 0.9956], ["Se", 0.8233, 0.4355, 0.1185], ["W", 0.3242, 0.1061, 0.0563], ["Se", 0.9913, 0.7687, 0.9938], ["Se", 0.9873, 0.7673, 0.1172], ["W", 0.1573, 0.2691, 0.0568], ["Se", 0.8239, 0.9368, 0.9943], ["Se", 0.8252, 0.9362, 0.1188], ["W", 0.3248, 0.6041, 0.0577], ["Se", 0.9914, 0.2706, 0.9943], ["Se", 0.9917, 0.2698, 0.1193], ["W", 0.4948, 0.9367, 0.0571], ["Se", 0.1594, 0.6034, 0.9948], ["Se", 0.1577, 0.6035, 0.1202], ["W", 0.4913, 0.4365, 0.0567], ["Se", 0.1577, 0.1039, 0.9936], ["Se", 0.1565, 0.1024, 0.119], ["W", 0.6572, 0.7689, 0.0566], ["Se", 0.3241, 0.4373, 0.9948], ["Se", 0.3243, 0.4357, 0.1195], ["W", 0.8247, 0.1039, 0.0568], ["Se", 0.4907, 0.7691, 0.9945], ["Se", 0.4928, 0.7697, 0.1199], ["W", 0.655, 0.2668, 0.0571], ["Se", 0.3253, 0.9365, 0.9954], ["Se", 0.3279, 0.9403, 0.1174], ["W", 0.8221, 0.6021, 0.0559], ["Se", 0.4911, 0.2703, 0.9941], ["Se", 0.4902, 0.2703, 0.1195], ["W", 0.9917, 0.9365, 0.056], ["Se", 0.6563, 0.6027, 0.9938], ["Se", 0.6575, 0.6029, 0.1191], ["W", 0.9929, 0.4371, 0.0571], ["Se", 0.6581, 0.1026, 0.9942], ["Se", 0.6589, 0.1031, 0.1199], ["Al", 0.6943, 0.6012, 0.4971], ["O", 0.0233, 0.6044, 0.7911], ["O", 0.1638, 0.9831, 0.7819], ["Al", 0.3827, 0.6391, 0.46], ["O", 0.1405, 0.8855, 0.205], ["Al", 0.4728, 0.9158, 0.7404], ["Al", 0.0933, 0.465, 0.6961], ["O", 0.9997, 0.6152, 0.4637], ["O", 0.5248, 0.5762, 0.3521], ["N", 0.9863, 0.999, 0.5407], ["Al", 0.6595, 0.3681, 0.7842], ["Al", 0.9506, 0.469, 0.8389], ["Al", 0.3481, 0.7538, 0.649], ["Al", 0.4066, 0.3967, 0.3618], ["O", 0.473, 0.5059, 0.7434], ["O", 0.2337, 0.6198, 0.8469], ["O", 0.4001, 0.6307, 0.645], ["Al", 0.005, 0.4896, 0.4277], ["O", 0.7175, 0.4705, 0.5982], ["O", 0.4534, 0.3023, 0.5032], ["Al", 0.8413, 0.8165, 0.4203], ["O", 0.97, 0.6677, 0.5998], ["Al", 0.9832, 0.6233, 0.3332], ["O", 0.7414, 0.5434, 0.7591], ["O", 0.8505, 0.6161, 0.2234], ["O", 0.9279, 0.4405, 0.7122], ["Al", 0.3671, 0.8466, 0.4806], ["O", 0.6633, 0.2887, 0.7261], ["O", 0.3391, 0.2302, 0.7031], ["O", 0.5102, 0.8177, 0.4683], ["O", 0.7768, 0.132, 0.7523], ["O", 0.5783, 0.1298, 0.3189], ["Al", 0.8008, 0.2666, 0.7094], ["Al", 0.2453, 0.9352, 0.7408], ["O", 0.6417, 0.3271, 0.2413], ["O", 0.2704, 0.6743, 0.4989], ["Al", 0.9757, 0.8352, 0.5606], ["O", 0.1757, 0.6432, 0.6751], ["Al", 0.3082, 0.947, 0.2148], ["Al", 0.2843, 0.7408, 0.2804], ["O", 0.0247, 0.2818, 0.7227], ["O", 0.5647, 0.1919, 0.4404], ["Al", 0.5765, 0.3405, 0.4571], ["N", 0.3479, 0.8546, 0.3334], ["O", 0.0849, 0.4083, 0.4693], ["N", 0.3935, 0.3898, 0.6028], ["O", 0.3538, 0.8288, 0.2259], ["Al", 0.0364, 0.1916, 0.6696], ["O", 0.2476, 0.8472, 0.4387], ["O", 0.0031, 0.8807, 0.4468], ["O", 0.064, 0.1565, 0.4311], ["Al", 0.5736, 0.7414, 0.6725], ["O", 0.3281, 0.6533, 0.4022], ["O", 0.9293, 0.2074, 0.5498], ["N", 0.0993, 0.3778, 0.6378], ["Al", 0.8093, 0.2129, 0.8154], ["Al", 0.2819, 0.4628, 0.6166], ["O", 0.942, 0.6755, 0.6917], ["Al", 0.0831, 0.1849, 0.3623], ["N", 0.5295, 0.8854, 0.6752], ["O", 0.3629, 0.4786, 0.4677], ["Al", 0.068, 0.9831, 0.6625], ["Al", 0.5285, 0.9656, 0.3383], ["Al", 0.6644, 0.5563, 0.3755], ["Al", 0.2383, 0.5316, 0.3565], ["O", 0.7104, 0.6568, 0.4334], ["N", 0.6599, 0.6355, 0.6558], ["N", 0.4183, 0.3023, 0.3063], ["O", 0.6162, 0.8705, 0.3142], ["Al", 0.4866, 0.2102, 0.7142], ["O", 0.9036, 0.9981, 0.7985], ["O", 0.1385, 0.073, 0.3312], ["O", 0.9368, 0.8543, 0.6249], ["Al", 0.5269, 0.6883, 0.303], ["O", 0.2909, 0.8071, 0.7563], ["Al", 0.5197, 0.2147, 0.2836], ["O", 0.1616, 0.9015, 0.6806], ["O", 0.1235, 0.8469, 0.5297], ["O", 0.8434, 0.6938, 0.5306], ["Al", 0.4466, 0.1608, 0.5321], ["Al", 0.6083, 0.0537, 0.5393], ["N", 0.0873, 0.5628, 0.3679], ["Al", 0.1599, 0.1362, 0.5617], ["Al", 0.6429, 0.6096, 0.7303], ["O", 0.1978, 0.2555, 0.7846], ["O", 0.5373, 0.4024, 0.4032], ["Al", 0.193, 0.3308, 0.4521], ["O", 0.7234, 0.1101, 0.4845], ["O", 0.9287, 0.1349, 0.3351], ["O", 0.0905, 0.6715, 0.2755], ["O", 0.5074, 0.2351, 0.6468], ["O", 0.1937, 0.5129, 0.754], ["Al", 0.3382, 0.2223, 0.6336], ["Al", 0.0789, 0.0687, 0.7728], ["N", 0.6771, 0.9697, 0.575], ["O", 0.9947, 0.549, 0.8959], ["Al", 0.6595, 0.293, 0.6152], ["Al", 0.3687, 0.3346, 0.7565], ["Al", 0.8622, 0.0378, 0.5738], ["Al", 0.9887, 0.0203, 0.4737], ["Al", 0.9058, 0.5672, 0.7422], ["Al", 0.0145, 0.8961, 0.3331], ["N", 0.2296, 0.363, 0.376], ["N", 0.1441, 0.1479, 0.6298], ["O", 0.7681, 0.0735, 0.8534], ["O", 0.4229, 0.0394, 0.7292], ["Al", 0.7336, 0.9508, 0.7674], ["Al", 0.258, 0.1573, 0.2792], ["Al", 0.9425, 0.3222, 0.6004], ["O", 0.3379, 0.6165, 0.2992], ["O", 0.9912, 0.3326, 0.8237], ["N", 0.9525, 0.4402, 0.5467], ["Al", 0.0224, 0.7489, 0.2359], ["O", 0.0711, 0.7919, 0.3619], ["N", 0.6698, 0.0214, 0.3905], ["O", 0.9439, 0.8151, 0.2764], ["O", 0.8595, 0.8821, 0.3606], ["Al", 0.2003, 0.651, 0.7877], ["O", 0.2087, 0.2597, 0.5127], ["Al", 0.5753, 0.5131, 0.6029], ["Al", 0.7772, 0.9876, 0.3451], ["O", 0.8093, 0.9254, 0.4574], ["Al", 0.1415, 0.521, 0.5256], ["O", 0.5708, 0.9051, 0.7857], ["O", 0.4841, 0.2879, 0.7797], ["Al", 0.223, 0.7668, 0.3793], ["O", 0.6338, 0.6646, 0.2638], ["O", 0.1811, 0.2149, 0.2395], ["N", 0.7732, 0.2344, 0.6404], ["O", 0.3609, 0.0938, 0.2511], ["Al", 0.8604, 0.5388, 0.5465], ["Al", 0.699, 0.1785, 0.421], ["O", 0.8711, 0.0714, 0.6411], ["N", 0.3018, 0.1001, 0.5749], ["O", 0.6145, 0.211, 0.5563], ["N", 0.4258, 0.9834, 0.5236], ["Al", 0.7762, 0.6577, 0.2766], ["Al", 0.3786, 0.4107, 0.5296], ["O", 0.8552, 0.3278, 0.4361], ["Al", 0.0864, 0.7907, 0.4664], ["N", 0.8022, 0.5834, 0.3351], ["O", 0.2628, 0.4932, 0.5544], ["Al", 0.1093, 0.3468, 0.7795], ["O", 0.7213, 0.4629, 0.4913], ["N", 0.7745, 0.3508, 0.823], ["O", 0.5626, 0.5646, 0.5386], ["Al", 0.2778, 0.931, 0.5654], ["Al", 0.693, 0.0345, 0.6383], ["O", 0.2621, 0.8132, 0.6104], ["Al", 0.0982, 0.7329, 0.6504], ["Al", 0.8394, 0.6761, 0.6423], ["O", 0.6835, 0.7889, 0.7312], ["Al", 0.8966, 0.2903, 0.4994], ["Al", 0.6716, 0.9503, 0.4512], ["O", 0.0185, 0.0469, 0.7122], ["H", 0.0852, 0.1711, 0.2352], ["H", 0.712, 0.3045, 0.2377], ["H", 0.8067, 0.5234, 0.2119], ["H", 0.4484, 0.3754, 0.2791], ["H", 0.9202, 0.5304, 0.9174], ["H", 0.2, 0.6403, 0.8766], ["H", 0.8871, 0.0169, 0.8326], ["H", 0.6745, 0.0112, 0.8608]]}, "definitions": "The barrier for holes is the channel's valence edge less the insulator's, and that for electrons is the insulator's conduction edge less the channel's. By our own rule, the glass's valence edge passes over one filled level for every 20 anions, which in oxides usually puts it 0.2 to 0.7 eV under the highest, and with nitrogen can put it further. Its conduction edge passes over up to as many empty levels that are spread over fewer than ten atoms.", "run_times": ["r²SCAN and HSE06 on the channel in our DFT code, 2 runs (3 to 12 atoms): 24 to 45 s each on 16 vCPUs (AMD EPYC, Intel Xeon).", "melt, quench and vibrations of the glass with PET-MAD, 6 runs (130 atoms): 1,934 to 3,005 s each on 4 vCPUs (AMD EPYC).", "r²SCAN relaxation of the glass in our DFT code, 6 runs (130 atoms): 76 to 394 s each on 16 vCPUs (AMD EPYC, Intel Xeon).", "levels of the glass in our DFT code, once with HSE06 and twice with dielectric-dependent PBE0, 6 runs (130 atoms): 138 to 437 s each on 16 vCPUs (AMD EPYC, Intel Xeon).", "melt and quench of the film with PET-MAD, 16 runs (163 atoms): 1,079 to 4,240 s each on 4 vCPUs (AMD EPYC, Intel Xeon).", "relaxation of the sheet on the film with PET-MAD and D3, 16 runs (199 atoms): 601 to 981 s each on 4 vCPUs (AMD EPYC).", "r²SCAN+rVV10 relaxation of the stack in our DFT code, 16 runs (199 atoms): 67 to 233 s each on 16 vCPUs (AMD EPYC, Intel Xeon)."]}